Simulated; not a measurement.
{"step": "Si–N + H₂ → Si–H + H–N", "site": "one of the stack's own Si–N bonds", "place": "0.5 Å into the Si from interface 1, Si(001) under Si₃N₄", "stack": "Si₃N₄ on Si(001)", "series": ["the reactions of one bond (at Si109–N219, one of the stack's own Si–N bonds) in a stack of Si₃N₄ on Si(001), by the reagent", "the step X–Y + H₂ → X–H + H–Y (X and Y are the bond's own atoms), at the bonds of one interface in a stack of Si₃N₄ on Si(001), at interface 1, Si(001) under Si₃N₄"], "model": "The clean cell has 253 atoms and is 11.5 × 11.5 Å in the plane. It repeats 19 Å of Si and 10 Å of amorphous Si₃N₄, with no vacuum. In the plane the Si has r²SCAN's lattice constant (a = 5.444 Å). The film is one small network of about 2.9 g/cm³, which stands in for the glass. 12% of its atoms are H, which its band edges and permittivity leave out. The channel's atoms with one, two and three bonds to N number 1, 6 and 2 at interface 1, and 2, 5 and 3 at interface 2. The cell has one twofold N atom and one fourfold N atom. The cell is one of 48 networks that were annealed by switching bonds under a model of springs, with 18 H atoms on chosen sorts of site. The learned potential PET-MAD relaxed the lowest, and r²SCAN chose among eight for a low energy, a clean gap, a small field in the channel and a usual density. The cell was aged until 47 anneals and pushes with PET-MAD proposed nothing that r²SCAN put 0.01 eV lower. r²SCAN then relaxed its atoms and its period. A real interface has many local structures, and this is only one.", "method": "Plane-wave PAW DFT in our DFT code, with waves that fade out about a cutoff of 510 eV and end at 561, the one k-point (¼, ¼, ¼) and 0.01 eV of Gaussian smearing. A model of springs sketched routes for this step, with its possible partners and the sides from which they meet. PET-MAD and another learned potential followed those, and proposed 2 routes. The meta-GGA r²SCAN took a single point at each one's top, and relaxed the ends of each, with all atoms free in a fixed lattice. It ran a climbing-image nudged elastic band of five inner images on 1 of them. The screened hybrid HSE06 then relaxed that route's ends and band again. The values in the double range-separated hybrid HISS are single points on HSE06's structures. The values in r²SCAN+rVV10 and the GGA RPBE are single points on r²SCAN's structures. The periodic images of each stage's fitted dipole are removed by this study's own model of layered dielectrics. Every functional's start, top and end were solved with a search for lower electronic states. This is one step at one site of one model, and another mechanism can be lower. The energies have no vibrations, tunnelling or temperature.", "known_errors": "Against 10 measured activation energies of H₂'s reaction with dangling bonds and of the H's loss, with zero-point terms, HSE06 was 0.35 eV off on average (16% of their size). That missed our marks, but beat predicting no change between like cases. The others' mean misses were: HISS 0.36 eV (17%), r²SCAN 0.39 eV (18%). At the Si and Ge of a channel, its barriers counted from H₂ in the gas were on average 0.33 eV too low (21%), and its energies to free an H atom 0.48 eV too high (18%). Some of the measured barriers count from H₂ dissolved in the oxide, which could move that first error by 0.1 eV (6%) either way. Those are all in Si, SiGe, SiC or SiO₂, and no other material's, passivant's or step's energy was checked. In 162 cases drawn at random, a wider search from another seed found a top over 0.1 eV lower in r²SCAN for 11, by up to 1.05 eV (65% of its barrier). In 124 cases, VASP's r²SCAN barrier on the same structures differed by 0.01 eV on average (0.9%).", "conventions": "The reaction energy is the end's less the start's. Each is this route's own local minimum, with the reactants or the products side by side, and their lowest form can lie well under it. Atoms keep their numbers in the clean stack, but for added ones and the site's own H, which follow those, and z runs across the layers. Each near atom is given in one periodic image, so a bond may cross the cell's edge. An IAO charge is an atom's charge in our DFT code's intrinsic atomic orbitals.", "bonds_in_HSE06": {"broken": ["Si109–N219", "H254–H255"], "formed": ["Si109–H254", "N219–H255"]}, "barrier_eV": {"HSE06": 1.45, "HISS": 1.59, "r²SCAN": 1.47, "r²SCAN+rVV10": 1.48, "RPBE": 1.41}, "reverse_barrier_eV": {"HSE06": 1.62, "HISS": 1.86, "r²SCAN": 1.51, "r²SCAN+rVV10": 1.48, "RPBE": 1.34}, "reaction_energy_eV": {"HSE06": -0.17, "HISS": -0.27, "r²SCAN": -0.04, "r²SCAN+rVV10": 0.0, "RPBE": 0.07}, "eV over the neutral site alone and H₂ in the gas": {"start": {"HSE06": 0.27, "HISS": 0.22, "r²SCAN": 0.19, "r²SCAN+rVV10": 0.07, "RPBE": 0.54}, "top": {"HSE06": 1.72, "HISS": 1.81, "r²SCAN": 1.67, "r²SCAN+rVV10": 1.56, "RPBE": 1.96}, "end": {"HSE06": 0.1, "HISS": -0.05, "r²SCAN": 0.16, "r²SCAN+rVV10": 0.07, "RPBE": 0.62}}, "agreement_of_the_functionals": {"spread_of_the_barrier": "0.18 eV, or 12% of HSE06's barrier", "all_give_the_reaction_energy_one_sign": false}, "paths": {"HSE06": {"distance_along_it_angstrom": [0.0, 0.91, 2.15, 3.61, 5.07, 7.18, 8.54], "uncorrected_energy_eV": [0.0, 0.06, 0.17, 0.44, 1.45, 0.14, -0.17], "lengths_angstrom": {"Si109–N219": [1.83, 1.83, 1.83, 1.85, 2.08, 3.25, 3.27], "Si109–H254": [3.77, 4.0, 3.35, 2.96, 1.78, 1.5, 1.48], "N219–H255": [3.05, 2.58, 2.54, 2.08, 1.31, 1.02, 1.02], "H254–H255": [0.75, 0.74, 0.74, 0.74, 1.0, 1.42, 2.13]}}, "r²SCAN": {"distance_along_it_angstrom": [0.0, 0.37, 2.34, 3.93, 5.06, 6.19, 7.45], "uncorrected_energy_eV": [0.0, 0.02, 0.43, 1.47, 0.47, 0.24, -0.04], "lengths_angstrom": {"Si109–N219": [1.84, 1.84, 1.85, 2.13, 2.95, 3.26, 3.27], "Si109–H254": [3.74, 3.61, 3.03, 1.78, 1.51, 1.5, 1.48], "N219–H255": [3.04, 2.87, 2.1, 1.32, 1.03, 1.02, 1.02], "H254–H255": [0.74, 0.74, 0.74, 0.99, 1.47, 1.42, 2.13]}}}, "hydrogen's_vibrations_in_r²SCAN": {"moving_atoms_with_all_others_held": ["H254", "H255"], "harmonic_modes_per_cm": {"start": [288, 345, 422, 473, 556, 4380], "top": ["1206i", 618, 894, 1290, 1516, 1854], "end": [554, 613, 834, 1195, 2186, 3322], "H₂ in the gas": [4437]}, "zero_point_energy_to_add_eV": {"barrier": {"H": -0.018, "D": -0.013}, "top_over_H₂_in_the_gas": {"H": 0.11, "D": 0.08}, "reverse_barrier": {"H": -0.157, "D": -0.111}, "reaction_energy": {"H": 0.139, "D": 0.098}}}, "rates": {"about": "Estimates as (kT/h) exp(−barrier/kT), with any zero-point term above, and with no entropy or tunnelling. They are for atoms that already lie as at that end, so the supply of a reactant isn't in them. A barrier under 0.15 eV has none, nor has a path with no top between its ends, or an end that is held or that lies over a dip. The isotope ratio is from the harmonic partition functions of the modes above. An error of 0.1 eV is a factor of 18 at 125 °C, and of 6 at 400 °C.", "forward at 125 °C": {"log10_per_second": {"HSE06": -5.2, "HISS": -7.0, "r²SCAN": -5.5, "r²SCAN+rVV10": -5.6, "RPBE": -4.7}, "spread_in_decades": 2.3, "rate_over_that_with_D_for_every_moving_H": 2.2}, "forward at 400 °C": {"log10_per_second": {"HSE06": 2.4, "HISS": 1.4, "r²SCAN": 2.3, "r²SCAN+rVV10": 2.2, "RPBE": 2.7}, "spread_in_decades": 1.3, "rate_over_that_with_D_for_every_moving_H": 2.1}, "reverse at 125 °C": {"log10_per_second": {"HSE06": -5.6, "HISS": -8.6, "r²SCAN": -4.2, "r²SCAN+rVV10": -3.8, "RPBE": -2.1}, "spread_in_decades": 6.5, "rate_over_that_with_D_for_every_moving_H": 4.3}, "reverse at 400 °C": {"log10_per_second": {"HSE06": 2.2, "HISS": 0.4, "r²SCAN": 3.0, "r²SCAN+rVV10": 3.2, "RPBE": 4.3}, "spread_in_decades": 3.9, "rate_over_that_with_D_for_every_moving_H": 2.6}}, "electrons_in_HSE06": {"gap of Si, eV": 1.13, "start": {"iao_charges": {"H254": 0.01, "H255": -0.01, "Si109": 0.8, "N219": -1.04}}, "top": {"iao_charges": {"H254": -0.19, "H255": 0.22, "Si109": 0.76, "N219": -0.99}}, "end": {"iao_charges": {"H254": -0.12, "H255": 0.28, "Si109": 0.52, "N219": -1.0}}}, "ends_in_HSE06": {"start": [{"atom": "H254", "bonds_angstrom": {"H255": 0.745}}, {"atom": "H255", "bonds_angstrom": {"H254": 0.745}}, {"atom": "Si109", "bonds_angstrom": {"N211": 1.777, "N219": 1.834, "Si100": 2.365, "Si105": 2.53}, "bond_angles_degrees": [98.6, 104.0, 108.6, 113.2, 113.8, 117.1]}, {"atom": "N219", "bonds_angstrom": {"Si186": 1.799, "Si112": 1.808, "Si109": 1.834}, "bond_angles_degrees": [116.1, 119.9, 122.8]}], "end": [{"atom": "H254", "bonds_angstrom": {"Si109": 1.48}}, {"atom": "H255", "bonds_angstrom": {"N219": 1.016}}, {"atom": "Si109", "bonds_angstrom": {"H254": 1.48, "N211": 1.788, "Si100": 2.346, "Si105": 2.385}, "bond_angles_degrees": [87.6, 101.6, 106.1, 111.4, 114.3, 133.7]}, {"atom": "N219", "bonds_angstrom": {"H255": 1.016, "Si186": 1.718, "Si112": 1.76}, "bond_angles_degrees": [104.3, 107.9, 146.8]}]}, "near_atoms_in_HSE06_angstrom": {"start": {"H255": [1.45, -2.09, 0.29], "H254": [1.31, -1.39, 0.5], "N219": [-1.02, -0.47, -0.47], "Si109": [-0.82, 1.2, -1.21], "Si186": [-1.85, -0.74, 1.1], "Si112": [-0.64, -1.87, -1.55], "N211": [-1.28, 2.41, -0.01], "N239": [-2.12, 0.82, 1.71], "N229": [-1.04, -2.12, 1.86], "Si181": [-0.15, 2.79, 1.31], "N224": [2.49, 0.6, 1.75], "Si105": [1.38, 1.69, -2.37], "N245": [1.4, 2.99, 0.48], "N225": [-0.54, -3.41, -0.7], "Si104": [1.39, -1.82, -2.82], "Si174": [-2.84, 2.14, 0.81], "N248": [3.7, -0.55, -0.5], "Si184": [-1.38, -3.51, 0.84], "Si192": [2.27, -0.31, 3.21], "Si191": [3.81, -0.41, 1.27], "N133": [-3.51, -1.24, 1.27], "Si100": [-2.45, 1.69, -2.85], "H142": [1.38, -3.44, 1.96], "Si113": [3.42, -1.94, -1.57], "Si103": [-2.53, -1.93, -2.94], "N242": [3.39, -1.53, 2.57], "N141": [1.38, -3.25, 2.96], "Si115": [-4.37, 1.05, -1.66], "N238": [-3.04, -3.77, 0.49], "N151": [3.47, -3.51, -0.79], "Si158": [-4.24, -2.5, 0.45], "Si117": [-4.48, -1.42, -1.67]}, "top, those over 0.1 Å from the start": {"H255": [0.0, 0.0, 0.0], "H254": [0.58, 0.82, -0.03], "N219": [-1.08, -0.6, -0.43], "Si109": [-0.69, 1.3, -1.18], "Si186": [-1.94, -0.81, 1.15], "Si105": [1.4, 1.77, -2.46], "N133": [-3.59, -1.29, 1.35]}, "end, those over 0.1 Å from the start": {"H255": [-2.13, -0.42, -0.85], "H254": [-0.18, 0.42, -1.09], "N219": [-1.6, -1.1, -0.31], "Si109": [-0.59, 1.79, -1.45], "Si186": [-2.06, -0.95, 1.34], "Si112": [-0.79, -2.08, -1.53], "N211": [-1.3, 2.51, 0.02], "N239": [-2.18, 0.73, 1.67], "N229": [-1.06, -2.23, 1.99], "Si105": [1.51, 2.02, -2.56], "N225": [-0.55, -3.58, -0.69], "Si104": [1.3, -1.75, -2.74], "N133": [-3.68, -1.42, 1.68], "Si100": [-2.44, 1.78, -2.9], "Si158": [-4.29, -2.53, 0.57]}}, "run_times": ["r²SCAN relaxation in our DFT code (253 atoms): 48 s on 16 vCPUs (AMD EPYC).", "r²SCAN single point with a search for lower states in our DFT code, 4 runs (253 to 255 atoms): 81 to 245 s each on 16 vCPUs (AMD EPYC, Intel Xeon).", "sketches of the reaction's routes from a model of springs: 5 s on 2 vCPUs (AMD EPYC).", "searches for saddles and their ends with a learned potential, and not DFT (255 atoms): 25 s on one shared H100.", "r²SCAN single point in our DFT code, 2 runs (255 atoms): 30 to 54 s each on 16 vCPUs (AMD EPYC, Intel Xeon).", "r²SCAN relaxation of a reaction's end in our DFT code, 4 runs (255 atoms): 102 to 262 s each on 16 vCPUs (Intel Xeon).", "search of the reaction's routes with the learned potential PET-MAD (255 atoms): 1,142 s on 16 vCPUs (AMD EPYC).", "r²SCAN elastic band in our DFT code (255 atoms): 1,209 s on 16 vCPUs (AMD EPYC).", "HSE06 relaxation in our DFT code (253 atoms): 280 s on 16 vCPUs (AMD EPYC).", "HSE06 single point with a search for lower states in our DFT code (253 atoms): 389 s on 32 vCPUs (AMD EPYC).", "HSE06 relaxation of a reaction's end in our DFT code, 2 runs (255 atoms): 16 s each on one H100.", "HSE06 elastic band in our DFT code (255 atoms): 105 s on one H100.", "HSE06 single point with a search for lower states in our DFT code, 3 runs (255 atoms): 30 to 43 s each on one H100.", "HISS single point with a search for lower states in our DFT code, 3 runs (255 atoms): 48 to 55 s each on one H100.", "HISS single point with a search for lower states in our DFT code (253 atoms): 376 s on 32 vCPUs (AMD EPYC).", "RPBE single point with a search for lower states in our DFT code, 4 runs (253 to 255 atoms): 89 to 508 s each on 16 vCPUs (AMD EPYC, Intel Xeon).", "r²SCAN+rVV10 single point with a search for lower states in our DFT code, 4 runs (253 to 255 atoms): 91 to 806 s each on 16 vCPUs (AMD EPYC, Intel Xeon).", "r²SCAN displacements of hydrogen in our DFT code, 3 runs (255 atoms): 213 to 457 s each on 16 vCPUs (AMD EPYC, Intel Xeon)."]}